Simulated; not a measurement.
{"formula": "LaCo2Cu", "space_group": "Pmmn", "property": "plasma frequency and Fermi velocity", "method": {"name": "r²SCAN", "program": "The DFT code and BoltzTraP2 26.3.1", "known_error": "In our tests on 28 metals, its plasma frequencies missed the measured ones by 13% in the median and were mostly too high, most of all in the magnets Fe and FeSn, at 1.7 and 2.6 times the measured."}, "notes": ["BoltzTraP2 interpolated the bands from 16176 irreducible k-points. The sums over the Fermi surface are at 300 K, without spin–orbit coupling. The plasma frequency is Drude's, unscreened. All electrons are taken to have one mean free path λ, which isn't calculated. Correlations that make electrons heavier are left out.", "These are the figures of the magnetic order that is given, and can change much with that order.", "The remaining notes are on the crystal's structure and ground state.", "r²SCAN puts the magnetic metals Cr, Fe and Co too low in energy beside many of their compounds, so one that has been made can seem unstable, most of all where that element is among its competing phases.", "r²SCAN can give a metal moments that are too large, or that the real one lacks, and can choose the wrong order."], "values": {"plasma_frequency_eV": 2.6, "rms_fermi_velocity_1e5_m_per_s": 3.12, "resistivity_times_mean_free_path_1e-16_ohm_m2": 25.6, "lowest_plasma_frequency_eV": 1.3, "highest_plasma_frequency_eV": 3.48, "resistivity_times_mean_free_path_along_best_axis_1e-16_ohm_m2": 16.2, "resistivity_times_mean_free_path_along_worst_axis_1e-16_ohm_m2": 65.5}, "structure": {"origin_choice": 2, "cell": {"a": 4.123, "b": 6.532, "c": 5.401}, "sites": [["La", "2a", 0.25, 0.25, 0.1108], ["Co", "4e", 0.25, 0.0689, 0.5726], ["Cu", "2b", 0.25, 0.75, 0.3421]], "relaxed_in": "r²SCAN", "starting_structure": "a calculated one from the Alexandria database"}, "ground_state": {"method": "r²SCAN", "program": "dft", "energy_above_hull_meV_per_atom": 121, "magnetic_order": "antiferromagnetic"}, "notes_on_the_results": {"notes": ["The plasma frequency is 3.48 eV along a, 2.53 along b and 1.30 along c, with a root mean square of 2.60. On their own k-mesh, these sums have 0.48 states per eV and atom at the Fermi level.", "The resistivity times λ is 16.2 × 10⁻¹⁶ Ω m² along a, 24.9 along b and 65.5 along c, with a harmonic mean of 25.6."]}, "run_times": {"this_property": ["r²SCAN single point with band energies, 88 runs (16 atoms, 288 k-points, spin-polarised): from 30 s (bands at 326 k-points) to 4.3 min (bands at 320 k-points) on 16 vCPUs, summing to 2.3 h.", "BoltzTraP2, band interpolation and Boltzmann transport, 5 runs (16 atoms): from 4 s (16 bands, 54 irreducible k-points) to 40 s (20 bands, 2,192 irreducible k-points) on 4 vCPUs (AMD EPYC), summing to 63 s.", "BoltzTraP2, band interpolation and Boltzmann transport, 2 runs (16 atoms, 20 bands): 2.2 min (5,877 irreducible k-points) and 18 min (16,176 irreducible k-points) on 32 vCPUs (AMD EPYC).", "Together these used 48 vCPU-hours."]}}